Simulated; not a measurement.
{"formula": "Zr2RhGa8", "space_group": "P4/mmm", "property": "relaxed structure and formation energy", "method": {"name": "r²SCAN", "program": "dft", "known_error": "On alloys and other crystals with few anions or none in our tests, it missed measured formation enthalpies by 0.05 eV per atom and volumes by 1.5% on average. Its competing phases and elements may have used any of our builds. Put on one zero, their energies agreed within 0.13 meV per atom in nine of ten, but about one magnetic run in fifty ended in another state."}, "notes": ["A learned potential took the relaxation's first steps, and DFT finished it. No distortion of lower symmetry was looked for, except any that an order of spins or orbitals brings, so the crystal may be unstable against one.", "The hull is built from a list of measured and predicted phases of these elements, in the same method. Most of those were relaxed by a learned potential and then loosely by DFT, which in a few left the potential's cell as it was.", "In our tests the cohesive energies of 22 transition metals missed by 0.4 eV per atom on average, and a compound carries its elements' errors in proportion.", "The states at the Fermi level are averaged over about 0.1 eV.", "A label such as Ga1 counts that element's sites, in the structure's order.", "The formation energy is relative to ω-Zr (lower in r²SCAN than its usual form), fcc Rh and α-Ga.", "Our list of phases has no other structure of this formula, so none was compared."], "structure": {"cell": {"a": 4.164, "c": 10.735}, "sites": [["Zr", "2g", 0, 0, 0.3144], ["Rh", "1a", 0, 0, 0], ["Ga", "2e", 0, 0.5, 0.5], ["Ga", "2h", 0.5, 0.5, 0.3103], ["Ga", "4i", 0, 0.5, 0.1275]], "relaxed_in": "r²SCAN", "before_relaxation": {"source": "a calculated one from the Alexandria database", "space_group": "P4/mmm", "cell": {"a": 4.206, "c": 10.821}, "sites": [["Zr", "2g", 0, 0, 0.3136], ["Rh", "1a", 0, 0, 0], ["Ga", "2e", 0, 0.5, 0.5], ["Ga", "2h", 0.5, 0.5, 0.3115], ["Ga", "4i", 0, 0.5, 0.1291]]}}, "values": {"formation_energy_eV_per_atom": -0.53, "energy_above_hull_meV_per_atom": 14, "cohesive_energy_eV_per_atom": 4.12, "band_gap_eV": 0.0, "states_at_fermi_level_per_eV_per_atom": 0.34, "unenhanced_sommerfeld_coefficient_mJ_per_K2_per_mol_of_atoms": 0.79, "density_g_per_cm3": 7.52, "volume_Å3_per_atom": 16.92, "magnetic_order": "none", "dimensions_of_bonding": 3, "is_polar": false, "nearest_neighbours_Å": {"Rh–Ga": 2.49, "Ga–Ga": 2.74, "Zr–Ga": 2.88}, "neighbours": {"Zr": "12 Ga (4 at 2.88, 4 at 2.89 and 4 at 2.95 Å) and 1 Rh at 3.37 Å", "Rh": "8 Ga at 2.49 Å and 2 Zr at 3.37 Å", "Ga1": "4 Zr at 2.88 Å and 8 Ga (4 at 2.91 and 4 at 2.94 Å) [cuboctahedron]", "Ga2": "8 Ga (4 at 2.86 and 4 at 2.91 Å) and 4 Zr at 2.95 Å [cuboctahedron]", "Ga3": "2 Rh at 2.49 Å, 7 Ga (1 at 2.74, 2 at 2.86 and 4 at 2.94 Å) and 2 Zr at 2.89 Å"}, "shortest_distances_of_other_pairs_Å": {"Zr–Zr": 3.99}, "lowest_mixture_of_other_formulas": [{"formula": "ZrRhGa5", "space_group": "P4/mmm", "share_of_atoms": 0.636, "formation_energy_eV_per_atom": -0.556, "structure_is_by_analogy": true}, {"formula": "ZrGa3", "space_group": "I4/mmm", "share_of_atoms": 0.364, "formation_energy_eV_per_atom": -0.521, "structure_is_from": "the Materials Project"}], "energy_above_that_mixture_meV_per_atom": 14}, "notes_on_the_results": {"notes": ["The relaxed crystal is itself among the listed phases, one from Alexandria.", "No moments survive from a start with parallel spins."]}, "run_times": {"relaxation_and_ground_state": ["The learned potential PET-MAD, first guess at the structure, which DFT may not use (11 atoms): 15 s on 4 vCPUs (AMD EPYC).", "r²SCAN single point, 4 runs (11 atoms): from 8 s (196 k-points, light settings) to 15 s (486 k-points) on 4 vCPUs (AMD EPYC), summing to 47 s.", "r²SCAN relaxation (11 atoms, 196 k-points, 5 steps): 8 s on 16 vCPUs (AMD EPYC).", "r²SCAN single point with band energies (11 atoms, 256 k-points, bands at 126 k-points): 10 s on 16 vCPUs (AMD EPYC).", "Together these used 8.9 vCPU-minutes."]}}